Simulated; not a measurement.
{"formula": "TlTaS3", "space_group": "Pnma", "property": "relaxed structure and ground state", "method": {"name": "r²SCAN+rVV10", "program": "dft", "spin_orbit_shift_from": {"band gap": "r²SCAN+rVV10+SOC", "formation energy": "r²SCAN+rVV10+SOC"}, "in_general": "The crystal is relaxed with density functional theory in a plane-wave PAW code, using r²SCAN+rVV10, with spin. That is r²SCAN, a meta-GGA functional, with the nonlocal rVV10 term for dispersion forces. DFT starts from a learned potential's guess (PET-MAD or PET-OMat) where that lies near the starting structure, and from the starting structure too where the guess goes far. A few collinear magnetic orders are tried wherever a moment survives, and the relaxation keeps the starting symmetry unless such an order lowers it. All this is at 0 K, for perfectly ordered crystals, without zero-point energy, spin–orbit coupling or a Hubbard U."}, "values": {"volume_Å3_per_atom": 22.99, "density_g_per_cm3": 6.96, "formation_energy_eV_per_atom": -0.959, "cohesive_energy_eV_per_atom": 4.94, "band_gap_eV": 0.55, "least_direct_gap_eV": 0.58, "formation_energy_with_spin_orbit_eV_per_atom": -0.925, "band_gap_with_spin_orbit_eV": 0.56, "magnetic_order": "none"}, "structure": {"cell": {"a": 9.194, "b": 3.503, "c": 14.274}, "sites": [["Tl", "4c", 0.0317, 0.25, 0.1718], ["Ta", "4c", 0.338, 0.25, 0.9301], ["S", "4c", 0.242, 0.25, 0.7858], ["S", "4c", 0.3119, 0.25, 0.5005], ["S", "4c", 0.4771, 0.25, 0.0998]], "relaxed_in": "r²SCAN+rVV10", "starting_structure": "a measured one from the Crystallography Open Database", "before_relaxation": {"space_group": "Pnma", "cell": {"a": 9.228, "b": 3.503, "c": 14.209}, "sites": [["Tl", "4c", 0.0272, 0.25, 0.1708], ["Ta", "4c", 0.3393, 0.25, 0.9306], ["S", "4c", 0.2454, 0.25, 0.7854], ["S", "4c", 0.3105, 0.25, 0.5015], ["S", "4c", 0.4758, 0.25, 0.1]]}}, "measured": ["Measured at an unlisted temperature: a = 9.228 Å, b = 3.503 Å and c = 14.209 Å (Teske et al., Zeitschrift für anorganische und allgemeine Chemie 628, 1511, 2002; COD 1535386). The relaxed volume is 0.1% larger. In the measured cell, the relaxed fractional coordinates put every atom within 0.05 Å of its measured place."], "notes_on_the_results": {"notes": ["Relaxed TlTaS₃: space group Pnma, 20 atoms in the primitive cell, 22.99 Å³ per atom, 6.96 g/cm³", "Neighbours: Tl has 8 S at 3.13 to 3.33 Å and 2 Tl at 3.50 Å. Ta has 6 S at 2.24 to 2.74 Å [TaS₆ octahedron, uneven bonds, angles 80 to 99°]. S1 has 1 Ta at 2.24 Å and 4 Tl (2 at 3.13 and 2 at 3.17 Å). S2 has 2 Ta at 2.44 Å (92° apart) and 3 Tl (1 at 3.18 and 2 at 3.33 Å). S3 has 3 Ta (2 at 2.48 and 1 at 2.74 Å) and 1 Tl at 3.30 Å. The shortest Ta–Ta distance is 3.50 Å.", "Formation energy: −0.959 eV per atom, from hcp Tl (space group P6_3/mmc), bcc Ta (space group Im-3m) and orthorhombic S₈ (space group Fddd).", "Magnetism: no moments survive from a start with parallel spins.", "Band gap (r²SCAN+rVV10): 0.55 eV, indirect, from Γ to a point near k = (0.25, 0, 0). At their nearest, the two edges' k-points lie 0.17 Å⁻¹ apart. The least direct gap is 0.58 eV, at a point near k = (0.17, 0, 0). Here k is in the reciprocal axes of the conventional cell.", "Band gap in r²SCAN+rVV10, with spin–orbit coupling: 0.56 eV, against 0.55 eV without it. With it the least direct gap is 0.58 eV. That change is small, as is the mean one in the direct gaps, so these bands are taken not to be inverted by it.", "In r²SCAN+rVV10 the coupling raises the formation energy by 0.034 eV per atom, to −0.925."]}, "run_times": {"this_calculation": ["r²SCAN+rVV10 single point, 2 runs (20 atoms): 12 s (36 k-points) and 14 s (20 k-points, spin-polarised) on 4 vCPUs (AMD EPYC).", "r²SCAN+rVV10 single point (20 atoms, 96 k-points): 7 s on 16 vCPUs (AMD EPYC).", "r²SCAN+rVV10 relaxation, 2 runs (20 atoms): 8 s (84 k-points, 2 steps) and 15 s (42 k-points, 10 steps) on 16 vCPUs (AMD EPYC).", "r²SCAN+rVV10 single point with band energies, 4 runs (20 atoms, 60 k-points): from 6 s (bands at 11 k-points) to 16 s (bands at 88 k-points) on 16 vCPUs, summing to 37 s.", "r²SCAN+rVV10+SOC single point with band energies, 2 runs (20 atoms, 36 k-points): 42 s (with a search for the band edges over many further k-points) and 52 s (bands at 15 k-points) on 16 vCPUs (AMD EPYC).", "Together these used 45 vCPU-minutes."]}}